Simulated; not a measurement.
{"formula": "TmZn", "space_group": "Pm-3m", "property": "relaxed structure and formation energy", "method": {"name": "r²SCAN", "program": "our DFT code", "known_error": "On compounds of trivalent lanthanides with 4f in the core in our tests, it missed measured volumes by 1.5% and five formation enthalpies by 0.1 eV per atom on average. Its competing phases and elements may have used one too. Put on one zero, their energies agreed within 0.13 meV per atom in nine of ten, but about one magnetic run in fifty ended in another state."}, "notes": ["A learned potential took the relaxation's first steps, and DFT finished it. No distortion of lower symmetry was looked for, except any that an order of spins or orbitals brings, so the crystal may be unstable against one.", "The hull is built from a list of measured and predicted phases of these elements, in the same method. Most of those were relaxed by a learned potential and then loosely by DFT, which in a few left the potential's cell as it was.", "The states at the Fermi level are averaged over about 0.1 eV.", "Our list of phases has no other structure of this formula, so none was compared.", "Tm is calculated as trivalent, with its 4f electrons held in the core, so their moment and levels are left out. Its PAW file is pslibrary's, regenerated with an added f projector that was set by agreement with VASP."], "values": {"formation_energy_eV_per_atom": -0.398, "energy_above_hull_meV_per_atom": 0, "band_gap_eV": 0.0, "states_at_fermi_level_per_eV_per_atom": 0.74, "unenhanced_sommerfeld_coefficient_mJ_per_K2_per_mol_of_atoms": 1.74, "density_g_per_cm3": 9.15, "volume_Å3_per_atom": 21.26, "magnetic_order_without_4f_moments": "none", "dimensions_of_bonding": 3, "is_polar": false, "nearest_neighbours_Å": {"Tm–Zn": 3.02}, "neighbours": {"Tm": "8 Zn at 3.02 Å and 6 Tm at 3.49 Å", "Zn": "8 Tm at 3.02 Å [cube]"}, "shortest_distances_of_other_pairs_Å": {"Zn–Zn": 3.49}, "lowest_mixture_of_other_formulas": [{"formula": "TmZn2", "space_group": "Imma", "share_of_atoms": 0.5, "formation_energy_eV_per_atom": -0.446, "structure_is_from": "the Materials Project"}, {"formula": "Tm2Zn", "space_group": "Pnma", "share_of_atoms": 0.5, "formation_energy_eV_per_atom": -0.283, "structure_is_from": "OQMD"}], "energy_above_that_mixture_meV_per_atom": -34}, "measured": ["Measured at an unlisted temperature: a = 3.514 Å (Sov. J. Contemp. Phys. 25, 24, 1990; COD 1539463). The relaxed volume is 2.0% smaller.", "The measured magnetic order is ferromagnetic, by magnetisation and heat capacity, at low temperature (Li et al., Applied Physics Letters, 2015). The calculation holds the 4f electrons of Tm in the core, and so leaves out their moments.", "The measured Curie temperature is 8.4 K, by magnetisation and heat capacity (Li et al., Applied Physics Letters, 2015). The calculation holds the 4f electrons of Tm in the core, and so leaves out their moments.", "The measured bulk modulus is 70.7 GPa, at 300 K (quoted by Chand et al., Journal of Theoretical and Applied Physics, 2015).", "The measured isotropic shear modulus is 38.1 GPa, at 300 K, from the elastic constants (assessed by Chand et al., Journal of Theoretical and Applied Physics, 2015). In a magnet, the spins and their domains can soften a measured modulus.", "The measured isotropic Young's modulus is 97 GPa, at 300 K, from the elastic constants (assessed by Chand et al., Journal of Theoretical and Applied Physics, 2015). In a magnet, the spins and their domains can soften a measured modulus.", "The measured isotropic Poisson's ratio is 0.27, at 300 K, from the elastic constants (assessed by Chand et al., Journal of Theoretical and Applied Physics, 2015).", "The measured elastic constants are C₁₁ = 103 GPa, C₁₂ = 55.2 GPa and C₄₄ = 52.2 GPa, at 300 K (quoted by Chand et al., Journal of Theoretical and Applied Physics, 2015). In a magnet, the spins and their domains can soften a measured modulus.", "A real order can be non-collinear, or repeat over a longer distance than any of the few arrangements that are calculated.", "Measured: volume 21.70 Å³/atom (diffraction)."], "structure": {"cell": {"a": 3.49}, "sites": [["Tm", "1a", 0, 0, 0], ["Zn", "1b", 0.5, 0.5, 0.5]], "relaxed_in": "r²SCAN", "before_relaxation": {"source": "a measured one from the Crystallography Open Database", "space_group": "Pm-3m", "cell": {"a": 3.514}, "sites": [["Tm", "1a", 0, 0, 0], ["Zn", "1b", 0.5, 0.5, 0.5]]}}, "notes_on_the_results": {"notes": ["The formation energy is relative to hcp Tm (with weak ferromagnetic 5d moments in r²SCAN; another order or stacking of that metal may lie slightly lower) and hcp Zn.", "The relaxed crystal is itself among the listed phases, one from the Materials Project, and the Materials Project or the COD lists a sample in its space group.", "Formation energies here have false steps from one lanthanide to the next. The energy above the hull mostly cancels these steps. These calculations overstate the lanthanides' contraction. In our r²SCAN tests against measured cells, insulators' volumes were typically 2% too large with Pr or Nd and 1 to 2% too small with Dy to Tm, against 0.5% too large with Y, La or Lu.", "No lower state came from starting with parallel or opposed spins.", "In r²SCAN the crystal came out without moments, but a metal with much Tm can have a lower state with weak 5d moments, as the element has. Its formation energy, and any height above the hull, would then be slightly too high."]}, "run_times": {"relaxation_and_ground_state": ["The learned potential PET-OMat, first guess at the structure, which DFT may not use (2 atoms): 7 s on 4 vCPUs (Intel Xeon).", "Our DFT code, r²SCAN single point, 13 runs: from 5 s (2 atoms, 1,372 k-points, light settings) to 9 s (4 atoms, 864 k-points, spin-polarised, light settings) on 4 vCPUs (AMD EPYC), summing to 86 s.", "Our DFT code, r²SCAN relaxation, 2 runs (2 atoms): 7 s (2,000 k-points, 6 steps) and 10 s (5,324 k-points, 4 steps) on 4 vCPUs (AMD EPYC).", "Our DFT code, r²SCAN single point with band energies (2 atoms, 11×11×11 k-mesh, bands at 176 k-points): 6 s on 4 vCPUs (AMD EPYC).", "Together these used 7.7 vCPU-minutes."]}}